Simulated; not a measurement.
{"formula": "ScAgBi2", "space_group": "P4/mmm", "property": "Bader charges", "method": {"name": "r²SCAN, with Bader's analysis of the density", "program": "our DFT code", "known_error": "In our tests on over 100 crystals, our DFT code's and VASP's mean charges of an element differed by 0.01 e in the median, and by about 0.3 e at most, in perchlorates, where our DFT code's match a calculation with all the electrons."}, "notes": ["A Bader charge is not an oxidation state: in a salt it's usually smaller, and in an alloy it also counts how the atoms share the space.", "Our own script averages the atoms' charges, and gives any maximum of the density on a bond between two like atoms of a non-metal or metalloid to those atoms.", "Electrons between the atoms, as in an electride, count as an atom's unless the density has a maximum there.", "The values leave out spin–orbit coupling."], "structure": {"cell": {"a": 4.926, "c": 4.032}, "sites": [["Sc", "1a", 0, 0, 0], ["Ag", "1c", 0.5, 0.5, 0], ["Bi", "2e", 0, 0.5, 0.5]], "relaxed_in": "r²SCAN", "starting_structure": "a calculated one from the Alexandria database"}, "values": {"mean_charges_e": {"Sc": 1.47, "Ag": -0.26, "Bi": -0.6}, "mean_basin_volumes_Å3": {"Sc": 13.3, "Ag": 22.1, "Bi": 31.2}}, "ground_state": {"method": "r²SCAN", "program": "our DFT code", "energy_above_hull_meV_per_atom": 188, "magnetic_order": "none"}, "run_times": {"this_property": ["Our DFT code, r²SCAN single point with Bader charges (4 atoms, 2,178 k-points): 27 s on 4 vCPUs (Intel Xeon)."]}}